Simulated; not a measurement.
{"property": "binding of a point defect to a dislocation", "host": "AlSb", "host_structure": "zinc-blende", "dislocation": "90° Shockley partial", "burgers_vector": "1/6⟨112⟩, 2.52 Å long", "line": "⟨110⟩", "glide_plane": "{111}", "core": "Al core", "form": "glide set, with the double-period reconstruction", "defect": "In in place of Sb", "series": ["Substitutes for Sb, and its vacancy, at the 90° Shockley partial (Al core; double period) in AlSb, by defect", "In in place of Sb at the dislocations of AlSb, by dislocation"], "definition": "The defect's energy in the perfect crystal less that at its best place found at the core, each over the same cell without it, so that a positive value means attraction. The defect is defined by the atoms added and removed, and may take any shape. The main value has the Fermi level at the middle of each method's own gap, and on each side the charge that HSE06 makes stable there, among those found. The cores' own bands keep their filling.", "cell": "A periodic cell of 576 atoms, 17.5 Å long along the line, has two straight dislocations of opposite sign, joined by a ribbon of intrinsic stacking fault. Each lies 21 Å from the nearest other, and the cell was strained to cancel its mean stress, except along the line. The two cores are chemically unlike, and can carry opposite charges, which shifts each one's electrostatic potential. One dislocation takes the defect.", "method": "Plane-wave PAW DFT in our DFT code, at 0 K, with no vibrations or spin–orbit coupling. Every run has a cutoff of 330 eV (the middle of its fade, and below the program's default for many elements), with our DFT code's larger frozen core for Sb, and Gaussian smearing of 0.01 eV. r²SCAN relaxed the structures, at its own lattice. The values in HSE06 and a dielectric-dependent r²SCAN hybrid (9.7% exact exchange, which is 1/ε∞ in r²SCAN) are single points on those. Each supercell's energy follows our DFT code's search for lower electronic states, magnetic ones included. The reference is a perfect supercell of 576 atoms with the same length along the line. Forces are under 0.02 eV/Å, at the k-point (¼, ¼, ¼). Charged cells have Kumagai and Oba's correction, with r²SCAN's static permittivity (a mean of 11.6), and the two cells are aligned by the potential at the atoms farthest from the cores. A charge counts only where our own test finds its carriers bound to the defect, and not spread through the cell or along a core. A carrier that only a hybrid's own relaxation would trap is missed.", "search": "At the core the learned potential PET-MAD made 64 relaxations, from unlike sites and from random leaps. At each charge of the main search another learned potential relaxed 44 starts. DFT relaxed 34 structures: the lowest of those and some sites picked for their strain or bonding, and at other charges its own lowest and some with a bond opened, and some for their likeness to the crystal's best. The perfect crystal was searched likewise, with 14 in DFT.", "known_errors": "This kind of calculation missed its small check against measurements. In Si, r²SCAN binds neutral O 44% and neutral B 90% more strongly than measured, and neutral Au 53% more weakly, though measurements average over sites. A weaker check of sites, mostly against images of nitride alloys, passed with 9 of 10: in eight cases in GaN, AlN and diamond (four from one experiment) r²SCAN puts the solute on the observed side of the core, as its size alone would, and in GaN it picks the dislocation that gathers more Al, but not the one that gathers more Mg. Binding energies in other hosts, and the charge levels, are unchecked. In 15 repeats, a cell with 1.8 times the atoms changed r²SCAN's binding by 0.025 eV (3%) on average, and by up to 0.08 eV (20%) for a charged dopant in GaAs. In 5, a longer line changed it by 0.016 eV (1%) on average. In 29 random cases, two searches from different seeds, one twice as wide and neither with exchanges of atoms, gave main values within 0.05 eV in 25. For a vacancy and an interstitial in SiC they differed by 0.6 and 0.7 eV (19 and 66%). In 6 cases the energy at some charge differed by over 0.1 eV, so the other charges and the levels are less sure. On 67 bindings in 14 semiconductors, r²SCAN in VASP differed by 0.024 eV (2%) on average, and at most by 0.18 eV (43%), for Cu in InP. That leaves out five in which VASP ended in another spin state, and those in which it gave no value. In 58 tests of r²SCAN, PBEsol and RPBE on small cells, these settings gave forces within 0.5% of those at 600 eV with the default cores.", "charge": {"at_the_core": 0, "in_the_perfect_crystal": -1}, "binding_energy_eV": {"r²SCAN": 0.95, "HSE06": 1.05, "dielectric-dependent r²SCAN hybrid": 0.97}, "by_charge": {"+3": {"r²SCAN at the core": "5 Al at 2.60–3.04 Å, 1.0 μB, but not stable while the clean core is neutral, so the core itself may hold these carriers", "r²SCAN in the perfect crystal": "not calculated"}, "+2": {"r²SCAN at the core": "5 Al at 2.60–3.03 Å, 0.0 μB", "r²SCAN in the perfect crystal": "4 Al at 2.70–2.80 Å, 0.0 μB, and metastable, as freeing carriers to a band gains 0.27 eV"}, "+1": {"r²SCAN at the core": "5 Al at 2.64–3.10 Å, 1.0 μB", "r²SCAN in the perfect crystal": "4 Al at 2.79 Å, 3.0 μB", "binding_eV": {"r²SCAN": 1.44, "HSE06": 1.52}}, "0": {"r²SCAN at the core": "5 Al at 2.65–3.16 Å, 0.0 μB", "r²SCAN in the perfect crystal": "4 Al at 2.64–2.79 Å, 2.0 μB", "binding_eV": {"r²SCAN": 1.25, "HSE06": 1.34}}, "−1": {"r²SCAN at the core": "4 Al at 2.66–2.79 Å, 1.0 μB", "r²SCAN in the perfect crystal": "4 Al at 2.61–2.77 Å, 1.0 μB"}, "−2": {"r²SCAN at the core": "4 Al at 2.61–2.64 Å, 0.0 μB, but not stable while the clean core is neutral, so the core itself may hold these carriers", "r²SCAN in the perfect crystal": "4 Al at 2.58 Å, 0.0 μB"}}, "charge_levels": {"about": "Transitions between the charges that count, in eV above the perfect crystal's valence edge, so with no shallow, hydrogen-like ones. HSE06 has only the charges that r²SCAN makes stable, or nearly so, in or near its gap, at the core or in the crystal. The core's are given only within the window in which the clean core stays neutral, as judged by the clean array's bands and by opening a bond to trap two carriers.", "r²SCAN": {"crystal's_gap": 1.52, "in_the_perfect_crystal": {"+1/0": 0.16, "0/−1": 0.46, "−1/−2": 0.8}, "window": [0.31, 0.85], "at_the_core": {"+1/0": 0.36}, "binding_eV_with_the_Fermi_level_at_the_window's_ends": [1.29, 0.81]}, "HSE06": {"crystal's_gap": 1.79, "in_the_perfect_crystal": {"+1/0": 0.31, "0/−1": 0.61, "−1/−2": 0.95}, "window": [0.37, 1.15], "at_the_core": {"+2/+1": 0.41, "+1/0": 0.49}, "binding_eV_with_the_Fermi_level_at_the_window's_ends": [1.49, 0.59]}}, "by_place": {"about": "r²SCAN's binding at each unlike place that it relaxed, with the charge 0 there and in the perfect crystal.", "columns": ["x from the core's middle (Å)", "y", "the clean site's volume (% over the crystal's)", "nearest atoms", "binding (eV)"], "rows": [[-0.2, -0.8, 2.3, "5 Al at 2.65–3.16 Å, with 0 μB, for 2 in the crystal", 1.25], [0.1, -0.8, 2.0, "5 Al at 2.66–3.17 Å, with 0 μB, for 2 in the crystal", 1.2], [-2.3, -4.2, 7.0, "4 Al at 2.68–2.92 Å, with 0 μB, for 2 in the crystal", 0.32], [1.5, -4.2, 4.9, "4 Al at 2.66–2.97 Å, with 0 μB, for 2 in the crystal", 0.23], [3.8, 3.1, -3.3, "4 Al at 2.59–2.84 Å, with 0 μB, for 2 in the crystal", 0.23], [12.5, 9.9, 0.1, "4 Al at 2.64–2.79 Å", 0.01, "between the dislocations"], [0.8, -4.4, 4.9, "3 Al at 2.62–2.63 Å, with 0 μB, for 2 in the crystal", -0.08], [1.4, -4.2, 4.9, "4 Al at 2.61–2.64 Å, with 0 μB, for 2 in the crystal", -0.15]]}, "structures_in_r²SCAN": {"about": "Of the main states. Atoms are given in Å from the guest, with z along the line, and at the core y normal to {111}. The crystal's nearest neighbours are 2.68 Å apart. A Löwdin charge depends on its basis, and suits only a comparison of the two places.", "clean_core": {"period_ang": 8.74, "in_8.74_ang_of_line": {"rings_of_3_4_5_or_7_atoms": {"5": 4, "7": 8}, "atoms_without_their_four_usual_neighbours": {"Al bonded to 1 Al and 3 Sb": 4}}, "shortest_and_longest_bonds_ang": {"Al–Sb": [2.62, 2.8], "Al–Al": [2.6, 2.6]}, "least_and_greatest_bond_angle_deg": [91, 136]}, "at_the_core": {"ang_from_the_core's_middle": 0.8, "side": "away from the extra half-plane (stretched)", "clean_site's_Voronoi_volume_percent_over_the_crystal's": 2.3, "clean_site's_neighbours": {"Al": 4}, "nearest_atoms": "5 Al at 2.65–3.16 Å", "ang_off_its_site": 0.7, "host_atoms_that_moved_over_0.3_bonds": 0, "Lowdin_charge_e": -0.24, "moment_added_to_the_cell_muB": 0.0, "atoms": ["In 0.00 0.00 0.00", "Al 0.19 -2.57 0.65", "Al 0.23 1.15 2.38", "Al -0.57 1.17 -2.35", "Al -2.66 1.07 0.90", "Al 2.88 1.04 0.78", "Sb 0.08 3.70 -1.63", "Sb 1.55 -3.50 -1.52", "Sb -2.40 -3.46 0.74", "Sb 0.98 0.07 -4.19", "Sb -4.15 0.10 -1.19", "Al 0.39 -2.53 -3.76", "Sb 4.37 0.07 -1.34", "Al -2.95 1.16 -3.35", "Sb 0.06 3.77 2.82", "Al -3.73 -2.55 -1.43", "Sb 1.56 -3.52 2.79", "Al -1.06 4.65 0.58"]}, "in_the_perfect_crystal": {"nearest_atoms": "4 Al at 2.61–2.77 Å", "ang_off_its_site": 0.11, "host_atoms_that_moved_over_0.3_bonds": 0, "Lowdin_charge_e": -0.32, "moment_added_to_the_cell_muB": 1.0, "guest's_Hirshfeld_moment_muB": 0.26, "charge_correction_eV": 0.06, "atoms": ["In 0.00 0.00 0.00", "Al -1.33 0.95 2.03", "Al -0.09 -2.60 -0.17", "Al 2.42 0.96 -0.18", "Al -1.28 0.93 -2.28", "Sb 3.72 0.06 2.03", "Sb 1.19 -3.53 2.04", "Sb -0.08 0.06 4.26", "Sb -3.86 0.05 2.13", "Sb -1.32 3.63 2.13", "Sb -2.58 -3.58 -0.09", "Sb 1.22 -3.58 -2.29", "Sb -3.81 0.03 -2.25", "Sb 2.52 3.64 -0.10", "Sb 3.79 0.05 -2.30", "Sb -1.29 3.61 -2.25", "Sb -0.02 0.02 -4.45"]}}, "run_times": ["r²SCAN relaxation of the host alone in the dipole's cell, with a search for lower electronic states, in our DFT code (576 atoms): 659 s on 32 vCPUs (AMD EPYC).", "a search of a defect's sites and shapes, with the learned potential PET-MAD, 2 runs (576 atoms): 214 to 310 s each on 16 vCPUs (AMD EPYC 9755).", "r²SCAN relaxation of the defect in the dipole's cell, with a search for lower electronic states, in our DFT code, 34 runs (576 atoms): 39 to 447 s each on one H100.", "relaxations with a learned potential, and not DFT, 11 runs (576 atoms): 4 to 8 s each on one shared H100.", "r²SCAN relaxation of the host after the guest has left, in the dipole's cell, with a search for lower electronic states, in our DFT code, 4 runs (576 atoms): 49 to 52 s each on one H100.", "HSE06 single point of the defect in the dipole's cell, with a search for lower electronic states, in our DFT code, 5 runs (576 atoms): 63 to 70 s each on one H100.", "HSE06 single point of the host alone in the dipole's cell, with a search for lower electronic states, in our DFT code (576 atoms): 63 s on one H100.", "r²SCAN relaxation of carriers that the clean core traps, in the dipole's cell, with a search for lower electronic states, in our DFT code, 2 runs (576 atoms): 35 to 84 s each on one H100.", "HSE06 single point of carriers that the clean core traps, in the dipole's cell, with a search for lower electronic states, in our DFT code (576 atoms): 69 s on one H100.", "dielectric-dependent r²SCAN hybrid single point of the defect in the dipole's cell, with a search for lower electronic states, in our DFT code (576 atoms): 92 s on one H100.", "dielectric-dependent r²SCAN hybrid single point of the host alone in the dipole's cell, with a search for lower electronic states, in our DFT code (576 atoms): 90 s on one H100.", "r²SCAN relaxation of the host alone in the perfect supercell, with a search for lower electronic states, in our DFT code (576 atoms): 31 s on one H100.", "r²SCAN relaxation of the defect in the perfect supercell, with a search for lower electronic states, in our DFT code, 14 runs (576 atoms): 39 to 394 s each on one H100.", "HSE06 single point of the defect in the perfect supercell, with a search for lower electronic states, in our DFT code, 5 runs (576 atoms): 68 to 266 s each on one H100.", "HSE06 single point of the host alone in the perfect supercell, with a search for lower electronic states, in our DFT code (576 atoms): 67 s on one H100.", "dielectric-dependent r²SCAN hybrid single point of the defect in the perfect supercell, with a search for lower electronic states, in our DFT code (576 atoms): 98 s on one H100.", "dielectric-dependent r²SCAN hybrid single point of the host alone in the perfect supercell, with a search for lower electronic states, in our DFT code (576 atoms): 93 s on one H100."]}